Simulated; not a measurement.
{"formula": "C11H14N2OS", "space_group": "P-1", "property": "electric field gradients and quadrupole couplings", "method": {"name": "r²SCAN+rVV10", "program": "dft", "known_error": "In our tests on 74 crystals, 83 quadrupole couplings of various elements lay typically 10% from the measured ones, and within 25% four times in five, though small ones can be far off."}, "notes": ["The gradients are for atoms at rest. Vzz is the tensor's principal value of largest size. A coupling is the size of eQVzz/h, for the isotope's tabulated quadrupole moment Q (Stone, IAEA, INDC(NDS)-0833, 2021). A site's number counts its element's sites in the structure's order.", "Our tests had no ²H, and no ¹⁴N in a molecule. Where water or a CH₃, NH₃ or NH₄ group turns, a measured coupling is an average, and can be far smaller.", "The remaining notes are on the crystal's structure and ground state.", "In a crystal of molecules, the gap in r²SCAN+rVV10 was typically 35 to 45% narrower than by G₀W₀ in our tests."], "values": {"sites": {"C1": {"Vzz_1e21_V_per_m2": 3.81, "asymmetry": 0.69}, "C2": {"Vzz_1e21_V_per_m2": 0.97, "asymmetry": 0.54}, "C3": {"Vzz_1e21_V_per_m2": 0.98, "asymmetry": 0.15}, "C4": {"Vzz_1e21_V_per_m2": 0.6, "asymmetry": 0.31}, "C5": {"Vzz_1e21_V_per_m2": 2.32, "asymmetry": 0.25}, "C6": {"Vzz_1e21_V_per_m2": 3.06, "asymmetry": 0.2}, "C7": {"Vzz_1e21_V_per_m2": 2.47, "asymmetry": 0.8}, "C8": {"Vzz_1e21_V_per_m2": 2.97, "asymmetry": 0.34}, "C9": {"Vzz_1e21_V_per_m2": -2.71, "asymmetry": 0.63}, "C10": {"Vzz_1e21_V_per_m2": 2.9, "asymmetry": 0.15}, "C11": {"Vzz_1e21_V_per_m2": 2.32, "asymmetry": 0.26}, "H1": {"Vzz_1e21_V_per_m2": 2.76, "asymmetry": 0.04, "isotope": "2H", "quadrupole_coupling_size_MHz": 0.19, "highest_NQR_line_MHz": 0.145}, "H2": {"Vzz_1e21_V_per_m2": 2.79, "asymmetry": 0.04, "isotope": "2H", "quadrupole_coupling_size_MHz": 0.192, "highest_NQR_line_MHz": 0.146}, "H3": {"Vzz_1e21_V_per_m2": 2.84, "asymmetry": 0.04, "isotope": "2H", "quadrupole_coupling_size_MHz": 0.197, "highest_NQR_line_MHz": 0.149}, "H4": {"Vzz_1e21_V_per_m2": 2.77, "asymmetry": 0.03, "isotope": "2H", "quadrupole_coupling_size_MHz": 0.191, "highest_NQR_line_MHz": 0.145}, "H5": {"Vzz_1e21_V_per_m2": 3.04, "asymmetry": 0.18, "isotope": "2H", "quadrupole_coupling_size_MHz": 0.21, "highest_NQR_line_MHz": 0.167}, "H6": {"Vzz_1e21_V_per_m2": 2.69, "asymmetry": 0.02, "isotope": "2H", "quadrupole_coupling_size_MHz": 0.186, "highest_NQR_line_MHz": 0.14}, "H7": {"Vzz_1e21_V_per_m2": 2.91, "asymmetry": 0.08, "isotope": "2H", "quadrupole_coupling_size_MHz": 0.201, "highest_NQR_line_MHz": 0.155}, "H8": {"Vzz_1e21_V_per_m2": 2.79, "asymmetry": 0.03, "isotope": "2H", "quadrupole_coupling_size_MHz": 0.192, "highest_NQR_line_MHz": 0.146}, "H9": {"Vzz_1e21_V_per_m2": 2.78, "asymmetry": 0.04, "isotope": "2H", "quadrupole_coupling_size_MHz": 0.192, "highest_NQR_line_MHz": 0.146}, "H10": {"Vzz_1e21_V_per_m2": 2.79, "asymmetry": 0.03, "isotope": "2H", "quadrupole_coupling_size_MHz": 0.193, "highest_NQR_line_MHz": 0.146}, "H11": {"Vzz_1e21_V_per_m2": 2.81, "asymmetry": 0.22, "isotope": "2H", "quadrupole_coupling_size_MHz": 0.194, "highest_NQR_line_MHz": 0.156}, "H12": {"Vzz_1e21_V_per_m2": 2.88, "asymmetry": 0.07, "isotope": "2H", "quadrupole_coupling_size_MHz": 0.199, "highest_NQR_line_MHz": 0.153}, "H13": {"Vzz_1e21_V_per_m2": 2.79, "asymmetry": 0.04, "isotope": "2H", "quadrupole_coupling_size_MHz": 0.193, "highest_NQR_line_MHz": 0.147}, "H14": {"Vzz_1e21_V_per_m2": 2.82, "asymmetry": 0.07, "isotope": "2H", "quadrupole_coupling_size_MHz": 0.195, "highest_NQR_line_MHz": 0.15}, "O": {"Vzz_1e21_V_per_m2": -15.6, "asymmetry": 0.08, "isotope": "17O", "quadrupole_coupling_size_MHz": 9.67, "highest_NQR_line_MHz": 2.9}, "N1": {"Vzz_1e21_V_per_m2": -6.39, "asymmetry": 0.54, "Vzz_axis": "at 87° to the line to its nearest atom, an H", "isotope": "14N", "quadrupole_coupling_size_MHz": 3.16, "highest_NQR_line_MHz": 2.8}, "N2": {"Vzz_1e21_V_per_m2": -6.74, "asymmetry": 0.49, "Vzz_axis": "at 89° to the line to its nearest atom, an H", "isotope": "14N", "quadrupole_coupling_size_MHz": 3.33, "highest_NQR_line_MHz": 2.91}, "S": {"Vzz_1e21_V_per_m2": 20.6, "asymmetry": 0.67, "isotope": "33S", "quadrupole_coupling_size_MHz": 34.6, "highest_NQR_line_MHz": 18.6}}}, "structure": {"cell": {"a": 4.78, "b": 9.704, "c": 12.486, "alpha": 67.53, "beta": 89.28, "gamma": 85.5}, "sites": [["C", "2i", 0.0093, 0.2881, 0.4283], ["C", "2i", 0.1078, 0.7432, 0.6701], ["C", "2i", 0.1348, 0.0752, 0.8486], ["C", "2i", 0.268, 0.6735, 0.9622], ["C", "2i", 0.3021, 0.5885, 0.1797], ["C", "2i", 0.3308, 0.1919, 0.8385], ["C", "2i", 0.3763, 0.1844, 0.5833], ["C", "2i", 0.3816, 0.6841, 0.0701], ["C", "2i", 0.4133, 0.2906, 0.7303], ["C", "2i", 0.4046, 0.6007, 0.279], ["C", "2i", 0.4366, 0.2072, 0.9367], ["H", "2i", 0.0769, 0.8748, 0.1815], ["H", "2i", 0.0583, 0.2392, 0.2745], ["H", "2i", 0.1268, -0.0033, 0.938], ["H", "2i", 0.0549, 0.7279, 0.9423], ["H", "2i", 0.149, 0.3686, 0.5808], ["H", "2i", 0.2174, 0.8459, 0.6361], ["H", "2i", 0.1564, 0.5052, 0.1868], ["H", "2i", 0.2556, 0.6502, 0.7201], ["H", "2i", 0.2026, 0.0122, 0.7955], ["H", "2i", 0.257, 0.5573, 0.972], ["H", "2i", 0.3037, 0.1111, 0.4545], ["H", "2i", 0.345, 0.5273, 0.3645], ["H", "2i", 0.3967, 0.7288, 0.8875], ["H", "2i", 0.3755, 0.1308, 0.0215], ["O", "2i", 0.09, 0.6109, 0.5432], ["N", "2i", 0.2388, 0.1939, 0.4838], ["N", "2i", 0.2987, 0.2866, 0.6267], ["S", "2i", 0.3684, 0.9538, 0.3582]], "relaxed_in": "r²SCAN+rVV10", "starting_structure": "a measured one from the Crystallography Open Database"}, "ground_state": {"method": "r²SCAN+rVV10", "program": "dft", "energy_above_hull_meV_per_atom": 132, "magnetic_order": "none"}, "notes_on_the_results": {"notes": ["By Löwdin's projections, N1's p orbital along the axis of Vzz holds 1.57 electrons, and the two across it 1.24 each on average; N2's p orbital along the axis of Vzz holds 1.55 electrons, and the two across it 1.24 each on average. These counts move charge from anions to cations, so they compare only between sites with like neighbours, and to about 0.03 electron. In our tests such counts followed large changes of a gradient, but not always those of about 10%.", "The remaining notes are on the crystal's structure and ground state.", "Its volume ends 9% smaller than in the measured structure from which it began. The calculation leaves out thermal and zero-point expansion."]}, "run_times": {"this_property": ["r²SCAN+rVV10 single point with electric field gradients (58 atoms, 84 k-points): 13 s on 16 vCPUs (AMD EPYC).", "r²SCAN+rVV10 single point (58 atoms, 84 k-points): 17 s on 16 vCPUs (AMD EPYC).", "Together these used 8.0 vCPU-minutes."]}}